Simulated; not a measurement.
{"formula": "Li2Ba2PuO6", "space_group": "R-3m", "property": "relaxed structure and formation energy", "method": {"name": "r²SCAN+U (U = 1 eV on Pu)", "program": "dft", "known_error": "On 18 oxides and halides of Np and Pu in our tests, each left out of the fit of its elements' energies, it missed measured formation enthalpies by 0.04 eV per atom on average, but, partly against estimated enthalpies, it put some halides 0.05 to 0.27 too low."}, "notes": ["A learned potential took the relaxation's first steps, and DFT finished it. No distortion of lower symmetry was looked for, except any that an order of spins or orbitals brings, so the crystal may be unstable against one.", "The values with spin–orbit coupling rest on a further run, with no atom moved and the spins started along c. All the others leave it out.", "The hull is built from a list of measured and predicted phases of these elements, in the same method. Most of those were relaxed by a learned potential and then loosely by DFT, which in a few left the potential's cell as it was.", "The energies of the metals with a U, and of O₂, F₂ and Cl₂, each have a shift that is fitted to measured formation enthalpies.", "The density takes Pu's mass number as 244.", "The formation energy is relative to bcc Li, bcc Ba, Pu's fitted energy and O₂'s fitted energy.", "Our list of phases has no other structure of this formula, so none was compared.", "The moments on plutonium are the spins alone, without the orbital moment, which opposes the spin and is usually as large or larger. The real moments on plutonium, and their order, may be quite different, or they may vanish.", "Plutonium has no stable isotope, so this crystal is radioactive.", "Its gap is called direct or indirect in the zone of the magnetic cell, which is twice as large as the crystal's primitive cell and folds its bands.", "The formation energy isn't corrected for spin–orbit coupling.", "In our tests on NpO₂ and PuO₂, the gap in r²SCAN+U was 0.9 to 1.4 eV too narrow (against the measured gaps in McCleskey et al., J. Appl. Phys. 113, 013515, 2013).", "With spin–orbit coupling a gap in r²SCAN+U is usually too narrow, so it needn't be nearer the real one than the gap without.", "r²SCAN+U can choose the wrong magnetic order, or give one to a crystal that really has none."], "caution": "Some of these results are doubtful; see the notes after them.", "structure": {"cell": {"a": 5.906, "c": 16.025}, "sites": [["Li", "6c", 0, 0, 0.4243], ["Ba", "6c", 0, 0, 0.2262], ["Pu", "3a", 0, 0, 0], ["O", "18h", 0.1579, 0.8421, 0.0799]], "relaxed_in": "r²SCAN+U (U = 1 eV on Pu)", "before_relaxation": {"source": "a calculated one from the Alexandria database", "space_group": "R-3m", "cell": {"a": 5.987, "c": 16.158}, "sites": [["Li", "6c", 0, 0, 0.4237], ["Ba", "6c", 0, 0, 0.2259], ["Pu", "3a", 0, 0, 0], ["O", "18h", 0.1574, 0.8426, 0.0791]]}}, "values": {"formation_energy_eV_per_atom": -2.736, "energy_above_hull_meV_per_atom": 30, "band_gap_eV": 1.33, "gap_is_direct": false, "least_direct_gap_eV": 1.38, "density_g_per_cm3": 6.47, "volume_Å3_per_atom": 14.67, "magnetic_order": "antiferromagnetic", "kind_of_order_is_decided_in_this_method": true, "net_moment_μB_per_formula_unit": 0.0, "band_gap_with_spin_orbit_eV": 1.14, "dimensions_of_bonding": 3, "is_polar": false, "nearest_neighbours_Å": {"Li–O": 1.8, "Pu–O": 2.06, "Ba–O": 2.85}, "neighbours": {"Li": "3 O at 1.80 Å [LiO₃ trigonal plane]", "Ba": "9 O (3 at 2.85 and 6 at 2.99 Å) [3 more O at 3.49 Å]", "Pu": "6 O at 2.06 Å [PuO₆ octahedron, angles 85 to 95°]", "O": "1 Li at 1.80 Å, 1 Pu at 2.06 Å and 3 Ba (1 at 2.85 and 2 at 2.99 Å)"}, "shortest_distances_of_other_pairs_Å": {"Li–Li": 2.43, "Li–Ba": 3.17, "Ba–Pu": 3.62, "Li–Pu": 3.71, "Ba–Ba": 3.91}, "lowest_mixture_of_other_formulas": [{"formula": "LiBa2PuO6", "space_group": "C2/m", "share_of_atoms": 0.455, "formation_energy_eV_per_atom": -2.814, "structure_is_from": "Alexandria"}, {"formula": "Ba3PuO6", "space_group": "P2_1/c", "share_of_atoms": 0.227, "formation_energy_eV_per_atom": -3.025, "structure_is_by_analogy": true}, {"formula": "Li2O", "space_group": "Fm-3m", "share_of_atoms": 0.204, "formation_energy_eV_per_atom": -2.031, "structure_is_from": "the Materials Project"}, {"formula": "BaPuO3", "space_group": "Pnma", "share_of_atoms": 0.114, "formation_energy_eV_per_atom": -3.381, "structure_is_from": "the Materials Project"}], "energy_above_that_mixture_meV_per_atom": 30}, "notes_on_the_results": {"notes": ["Through its 3 O, Li shares edges with 3 Ba, and corners with 3 Ba and 3 Pu. Through its 9 O, Ba shares faces with 3 Ba and 1 Pu, edges with 3 Li and 3 Pu, and corners with 3 Li and 6 Ba. Through its 6 O, Pu shares faces with 2 Ba, edges with 6 Ba, and corners with 6 Li.", "Occupations of the f shells' natural orbitals, out of 1 for each spin, with U = 1 eV on Pu: Pu, majority 0.99, 0.98, 0.47 × 2, 0.35, 0.18 × 2 and minority 0.28 × 2, 0.27, 0.14 × 2, 0.09, 0.00. These 5f orbitals are found without spin–orbit coupling, which would mix them, so the real states are combinations of them.", "The electrons with a U may settle in several states, and this is the lowest that a search found in this cell."]}, "run_times": {"relaxation_and_ground_state": ["The learned potential PET-OMat, first guess at the structure, which DFT may not use (11 atoms): 8 s on 4 vCPUs (AMD EPYC).", "r²SCAN+U single point, 11 runs: from 7 s (11 atoms, 4×4×4 k-mesh, light settings) to 66 s (22 atoms, 32 k-points, spin-polarised, light settings) on 4 vCPUs (Intel Xeon), summing to 6.0 min.", "r²SCAN+U single point, 2 runs (spin-polarised): 17 s (11 atoms, 4×4×4 k-mesh) and 33 s (22 atoms, 200 k-points) on 16 vCPUs (Intel Xeon).", "r²SCAN+U search for the lowest filling of the orbitals, 2 runs (16 k-points, spin-polarised, light settings): 14 s (22 atoms) and 80 s (11 atoms) on 4 vCPUs (Intel Xeon).", "r²SCAN+U relaxation (11 atoms, 4×4×4 k-mesh, spin-polarised, 7 steps): 58 s on 4 vCPUs (Intel Xeon).", "r²SCAN+U single point with band energies, 2 runs (22 atoms, 200 k-points, spin-polarised): 28 s (bands at 39 k-points) and 33 s (bands at 19 k-points) on 16 vCPUs (Intel Xeon).", "r²SCAN+U single point with band energies (22 atoms, 25 k-points, bands at 8 k-points, spin-polarised): 49 s on 4 vCPUs (Intel Xeon).", "r²SCAN+U+SOC single point with band energies, 2 runs (22 atoms, 25 k-points): 52 s (bands at 8 k-points) and 5.0 min (with a search for the band edges over many further k-points) on 16 vCPUs (Intel Xeon).", "Together these used 2.7 vCPU-hours."]}}